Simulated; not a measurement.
{"formula": "C13H10FNO", "space_group": "P-1", "property": "orbital make-up of the electronic states", "method": {"name": "r²SCAN+rVV10, with Löwdin's projections of the states", "program": "our DFT code", "known_error": "In our tests on 61 crystals, our DFT code and VASP agreed within 0.05 eV on a centre and 1 point on a share nine times in ten, but another choice of orbitals often changes a share by 10 to 60% of itself, and typically moves a centre by 0.1 eV, or by 0.3 for an early metal's d and 0.7 for a metal's p."}, "notes": ["Our DFT code projects the states on free atoms' orbitals, made orthogonal by Löwdin's method, and our own script averages over energy, so counts and shares are approximate.", "A shell's centre is the mean energy of the middle 80% of its filled states, over all its element's atoms, and its marks are the means around their 10% and 90% points. Its count includes its share of the bonds, so a formally empty shell has one too.", "Energies are from the valence-band top, and states are counted down to −12 eV. A shell may have gaps between its marks, so its centre is a mean and needn't be a level. Weight in a distant band can pull a mark far out, and the centre too.", "The shares of the highest filled and the lowest empty state are means over any states that are degenerate with them. Those within 0.3 eV can differ, since a flatter band nearby can outweigh that state.", "The rest of the states lies in shells that aren't named, such as most elements' outer s, or in no orbital, as between the atoms.", "The remaining notes are on the crystal's structure and ground state.", "In a crystal of molecules, the gap in r²SCAN+rVV10 was typically 35 to 45% narrower than by G₀W₀ in our tests."], "caution": "Some of these results are doubtful; see the notes after them.", "values": {"filled_shells": {"C 2p": {"electrons_per_atom": 2.8, "centre_eV": -4.85, "lower_mark_eV": -9.7, "upper_mark_eV": -1.0}, "H 1s": {"electrons_per_atom": 0.7, "centre_eV": -6.01, "lower_mark_eV": -10.0, "upper_mark_eV": -3.1}, "O 2p": {"electrons_per_atom": 4.7, "centre_eV": -3.12, "lower_mark_eV": -6.6, "upper_mark_eV": -0.8}, "N 2p": {"electrons_per_atom": 3.8, "centre_eV": -6.01, "lower_mark_eV": -10.6, "upper_mark_eV": -0.8}, "F 2p": {"electrons_per_atom": 5.3, "centre_eV": -5.99, "lower_mark_eV": -9.1, "upper_mark_eV": -3.3}}, "shares_within_0.3_eV_of_the_valence_band_top_percent": {"C 2p": 65, "N 2p": 20, "O 2p": 8, "F 2p": 6, "the rest": 1}, "shares_within_0.3_eV_of_the_conduction_band_bottom_percent": {"C 2p": 80, "O 2p": 10, "N 2p": 4, "H 1s": 1, "the rest": 5}, "shares_of_the_highest_filled_state_percent": {"C 2p": 67, "N 2p": 18, "O 2p": 7, "F 2p": 6, "the rest": 1}, "shares_of_the_lowest_empty_state_percent": {"C 2p": 80, "O 2p": 10, "N 2p": 4, "H 1s": 1, "the rest": 5}}, "structure": {"cell": {"a": 5.35, "b": 7.398, "c": 12.704, "alpha": 71.47, "beta": 81.09, "gamma": 89.67}, "sites": [["C", "2i", 0.0413, 0.2244, 0.3671], ["C", "2i", 0.0725, 0.6851, 0.8156], ["C", "2i", 0.1273, 0.6917, 0.704], ["C", "2i", 0.149, 0.2393, 0.1453], ["C", "2i", 0.204, 0.1854, 0.8162], ["C", "2i", 0.212, 0.194, 0.7047], ["C", "2i", 0.2607, 0.147, 0.3312], ["C", "2i", 0.3155, 0.1545, 0.2194], ["C", "2i", 0.378, 0.6413, 0.3444], ["C", "2i", 0.3839, 0.6523, 0.233], ["C", "2i", 0.4071, 0.2617, 0.8479], ["C", "2i", 0.4179, 0.2525, 0.9659], ["C", "2i", 0.4201, 0.2812, 0.6244], ["H", "2i", 0.0316, 0.2643, 0.995], ["H", "2i", 0.0411, 0.1154, 0.878], ["H", "2i", 0.0562, 0.1315, 0.6809], ["H", "2i", 0.2044, 0.6243, 0.8727], ["H", "2i", 0.2151, 0.574, 0.4067], ["H", "2i", 0.2967, 0.6307, 0.6736], ["H", "2i", 0.228, 0.5935, 0.2073], ["H", "2i", 0.3859, 0.0789, 0.39], ["H", "2i", 0.425, 0.2879, 0.5376], ["H", "2i", 0.4849, 0.0927, 0.1905], ["O", "2i", 0.3779, 0.7459, 0.0006], ["N", "2i", 0.1892, 0.2453, 0.0321], ["F", "2i", 0.0101, 0.7814, 0.5239]], "relaxed_in": "r²SCAN+rVV10", "starting_structure": "a measured one from the Crystallography Open Database"}, "ground_state": {"method": "r²SCAN+rVV10", "program": "our DFT code", "energy_above_hull_meV_per_atom": 219, "magnetic_order": "none"}, "notes_on_the_results": {"notes": ["What a shell has below the lowest energy that is counted, as in the 2s bands of N, O and F, is left out, so its count can be short. That limit may run through a band here, so the marks and centres of N 2p may depend on it.", "The remaining notes are on the crystal's structure and ground state.", "Its volume ends 8% smaller than in the measured structure from which it began. The calculation leaves out thermal and zero-point expansion."]}, "run_times": {"this_property": ["Our DFT code, r²SCAN+rVV10 single point with density of states (52 atoms, 60 k-points, 440-point k-mesh for the density of states): 91 s on 16 vCPUs (AMD EPYC)."]}}